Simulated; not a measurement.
{"formula": "Rb3PaU2S6", "space_group": "C2/m", "property": "relaxed structure and formation energy", "method": {"name": "r²SCAN+rVV10", "program": "dft", "known_error": "On compounds of Pa to Cm in our tests, with or without rVV10, it missed over 50 measured formation enthalpies by 0.07 to 0.08 eV per atom and 147 volumes by 2.2% on average. Its competing phases and elements may have used any of our builds. Put on one zero, their energies agreed within 0.13 meV per atom in nine of ten, but about one magnetic run in fifty ended in another state."}, "notes": ["A learned potential took the relaxation's first steps, and DFT finished it. No distortion of lower symmetry was looked for, except any that an order of spins or orbitals brings, so the crystal may be unstable against one.", "The values with spin–orbit coupling rest on a further run, with no atom moved and the spins started along c. All the others leave it out. With Pa to Cm we haven't tested the coupling's effect on the formation energy against measurement, and it can differ much between functionals and between programs.", "The hull is built from a list of measured and predicted phases of these elements, in the same method. Most of those were relaxed by a learned potential and then loosely by DFT, which in a few left the potential's cell as it was.", "In our tests the cohesive energies of Th to Cm missed by up to 1 eV per atom.", "The states at the Fermi level are averaged over about 0.1 eV.", "A label such as Rb1 counts that element's sites, in the structure's order.", "The formation energy is relative to bcc Rb, tetragonal Pa, α-U and orthorhombic S₈.", "Our list of phases has no other structure of this formula, so none was compared.", "Few compounds of Pa have been made, so a missing competing phase is likelier than usual.", "A partly filled 5f shell has several states in r²SCAN, and a calculation can end in one that is up to 0.1 eV per atom above the lowest, with another gap and another ranking of the magnetic orders.", "The moments on protactinium and uranium are the spins alone, without the orbital moment, which opposes the spin and is usually as large or larger. The real moments on protactinium and uranium, and their order, may be quite different, or they may vanish.", "Protactinium and uranium have no stable isotopes, so this crystal is radioactive.", "r²SCAN puts the filled 5f levels of protactinium and uranium too high and the empty ones too low, which can close a gap.", "r²SCAN+rVV10 can give a metal moments that are too large, or that the real one lacks, and can choose the wrong order."], "values": {"formation_energy_eV_per_atom": -1.748, "energy_above_hull_meV_per_atom": 11, "cohesive_energy_eV_per_atom": 5.07, "band_gap_eV": 0.0, "states_at_fermi_level_per_eV_per_atom": 0.43, "unenhanced_sommerfeld_coefficient_mJ_per_K2_per_mol_of_atoms": 1.01, "density_g_per_cm3": 5.79, "volume_Å3_per_atom": 27.64, "magnetic_order": "antiferromagnetic", "kind_of_order_is_decided_in_this_method": true, "net_moment_μB_per_formula_unit": 0.0, "formation_energy_with_spin_orbit_eV_per_atom": -1.737, "band_gap_with_spin_orbit_eV": 0.0, "states_at_fermi_level_with_spin_orbit_per_eV_per_atom": 0.29, "dimensions_of_bonding": 3, "is_polar": false, "nearest_neighbours_Å": {"Pa–S": 2.78, "U–S": 2.83, "Rb–S": 3.28}, "neighbours": {"Rb1": "6 S (4 at 3.28 and 2 at 3.32 Å) [RbS₆ octahedron, angles 75 to 105°]", "Rb2": "6 S (2 at 3.28, 2 at 3.29 and 2 at 3.31 Å) [RbS₆ octahedron, angles 75 to 104°]", "Pa": "6 S at 2.78 Å [PaS₆ octahedron]", "U": "6 S at 2.83 Å [US₆ octahedron, angles 86 to 93°]", "S1": "1 Pa at 2.78 Å, 2 U at 2.83 Å and 3 Rb (2 at 3.29 and 1 at 3.32 Å)", "S2": "1 Pa at 2.78 Å, 2 U at 2.83 Å and 3 Rb (2 at 3.28 and 1 at 3.31 Å)"}, "lowest_mixture_of_other_formulas": [{"formula": "RbUS2", "space_group": "R-3m", "share_of_atoms": 0.556, "formation_energy_eV_per_atom": -1.752, "structure_is_from": "Alexandria"}, {"formula": "Rb2PaS3", "space_group": "C2/m", "share_of_atoms": 0.333, "formation_energy_eV_per_atom": -1.767, "structure_is_from": "Alexandria"}, {"formula": "PaUS2", "space_group": "R-3m", "share_of_atoms": 0.111, "formation_energy_eV_per_atom": -1.766, "structure_is_by_analogy": true}], "energy_above_that_mixture_meV_per_atom": 11}, "structure": {"cell": {"a": 7.033, "b": 12.183, "c": 8.089, "beta": 106.85}, "sites": [["Rb", "2a", 0, 0, 0], ["Rb", "4g", 0, 0.3319, 0], ["Pa", "2d", 0, 0.5, 0.5], ["U", "4h", 0, 0.1665, 0.5], ["S", "4i", 0.2395, 0, 0.7014], ["S", "8j", 0.2308, 0.3361, 0.7008]], "relaxed_in": "r²SCAN+rVV10", "before_relaxation": {"source": "a calculated one from the Alexandria database", "space_group": "C2/m", "cell": {"a": 7.003, "b": 12.13, "c": 8.16, "beta": 106.62}, "sites": [["Rb", "2a", 0, 0, 0], ["Rb", "4g", 0, 0.333, 0], ["Pa", "2d", 0, 0.5, 0.5], ["U", "4h", 0, 0.1667, 0.5], ["S", "4i", 0.2341, 0, 0.6962], ["S", "8j", 0.2311, 0.3344, 0.6963]]}}, "notes_on_the_results": {"notes": ["Through its 6 S, Pa shares edges with 6 U. Through its 6 S, U shares edges with 3 Pa and 3 U. That count leaves out Rb."]}, "run_times": {"relaxation_and_ground_state": ["The learned potential PET-OMat, first guess at the structure, which DFT may not use (12 atoms): 10 s on 4 vCPUs (Intel Xeon).", "r²SCAN+rVV10 single point (12 atoms, 30 k-points, spin-polarised): 1.8 min on 4 vCPUs (Intel Xeon).", "r²SCAN+rVV10 single point, 15 runs (spin-polarised): from 41 s (12 atoms, 96 k-points, light settings) to 3.5 min (24 atoms, 60 k-points, light settings) on 16 vCPUs (Intel Xeon), summing to 26 min.", "r²SCAN+rVV10 relaxation (12 atoms, 120 k-points, spin-polarised, 6 steps): 3.6 min on 16 vCPUs (Intel Xeon).", "r²SCAN+rVV10 single point, 4 runs (light settings): from 7 s (12 atoms, 100 k-points) to 2.0 min (48 atoms, 36 k-points, spin-polarised) on 16 vCPUs, summing to 3.2 min.", "r²SCAN+rVV10 single point with band energies (24 atoms, 147 k-points, bands at 129 k-points, spin-polarised): 3.8 min on 16 vCPUs (Intel Xeon).", "r²SCAN+rVV10 single point with density of states (24 atoms, 30 k-points, 240-point k-mesh for the density of states, spin-polarised): 1.8 min on 16 vCPUs (Intel Xeon).", "r²SCAN+rVV10+SOC single point with density of states (24 atoms, 30 k-points, 240-point k-mesh for the density of states): 24 min on 16 vCPUs (Intel Xeon).", "Together these used 17 vCPU-hours."]}}